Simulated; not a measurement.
{"formula": "Y2Ga2Al", "space_group": "P4/mbm", "property": "optical response and colour of a metal", "method": {"name": "r²SCAN", "program": "dft", "known_error": "In our tests on 21 metals, its reflectance near 633 nm missed the measured one by 4 percentage points in the median, but by 19 to 28 in copper, TiN and AuAl₂, and in an earlier test by 38 in VN."}, "notes": ["The spectrum is that of independent particles, without local fields or spin–orbit coupling. The free electrons' damping isn't calculated, but taken as 0.1 eV. The transitions between bands are smeared by 0.1 eV, and their lifetimes, which would smooth peaks and dips, are left out.", "A reflectance is a flat surface's at normal incidence, and the colour is that of its mirror reflection in daylight. They and ε are means over polarisations. The film is free-standing and has that mean ε, and the sunlight is AM1.5G. The sphere is far smaller than the wavelength, and a value for a range is a mean over photon energy. The dip is the lowest clear local minimum from 390 to 750 nm, and its place is only rough.", "The lowest plasmon is taken as the first energy at which ε₁ rises through zero with an ε₂ under 2, or under 5 if that zero is sharp. The strongest peak of energy loss can lie far higher. Over 8 eV ε₁ often grazes zero, so the plasmon can be many eV wide, and another zero could have counted. Its energy hasn't been tested against measurement."], "structure": {"cell": {"a": 6.999, "c": 4.435}, "sites": [["Y", "4g", 0.1737, 0.6737, 0], ["Ga", "4h", 0.3714, 0.8714, 0.5], ["Al", "2b", 0, 0, 0.5]], "relaxed_in": "r²SCAN", "starting_structure": "a calculated one from the Alexandria database"}, "values": {"unscreened_plasma_energy_of_free_electrons_eV": 3.59, "polarisation_of_plasmon_and_onset": "none, as they are those of the mean ε", "lowest_plasmon_eV": 14.03, "interband_onset_eV": null, "reflectance_percent": {"450 nm": 53, "550 nm": 48, "633 nm": 50, "650 nm": 51}, "permittivity_at_633_nm": {"ε1": 1.4, "ε2": 18}, "dip_in_reflectance": {"wavelength_nm": 570, "reflectance_percent": 47}, "interband_ε2": {"0.5 eV": 33, "0.75 eV": 34, "1 eV": 36, "1.25 eV": 26, "1.5 eV": 21, "2 eV": 17, "3 eV": 13, "5 eV": 7.8}, "colour_CIELAB": {"L*": 75, "a*": 1, "b*": -4, "C*": 4}, "sunlight_absorbed_by_an_opaque_piece_percent": 45, "daylight_through_a_10_nm_film_percent": 24, "width_of_hyperbolic_range_eV": 0.0, "absorption_of_a_small_sphere_in_water_um2_per_um3": {"400 to 700 nm": 14, "700 to 1350 nm": 5.7}, "mean_interband_ε2_from_800_to_2500_nm": 30}, "ground_state": {"method": "r²SCAN", "program": "dft", "energy_above_hull_meV_per_atom": 2, "magnetic_order": "none"}, "notes_on_the_results": {"notes": ["The mean ε₁ first rises through zero at 0.67 eV, but with an ε₂ of 37 that is too damped to count as a plasmon. The lowest zero that is sharp, or has little loss, is the plasmon at 14.03 eV.", "The mean ε₂ of the transitions between bands is already over 1 at 0.3 eV, the lowest energy that is looked at, so no onset is given. A clear window, in which it stays under 1 just above the plasmon, is looked for only where the plasmon lies under 5 eV.", "At 633 nm, by axis, ε is 2.2 + 21i across c and −0.27 + 12i along c. Depending on the polarisation, it reflects 53% across c and 45% along c, a contrast of 7 points by the unrounded values.", "The absorption of a small sphere of it in water has no strong, clear peak between 0.5 and 5 eV, but rises to 69 μm² per μm³ by 5 eV. The sphere's plasmon needs ε₁ near −3.5 and a small ε₂.", "From 2.45 eV to 4.10 eV, ε₁ is negative for one polarisation and positive for another, and that is the widest of several such stretches. But to count as hyperbolic it has to be larger in size than ε₂ in both, and no such range is 0.05 eV wide. Within that stretch it comes nearest at 2.92 eV, where ε is −6.7 + 16i across c and 4.3 + 9.9i along c."]}, "run_times": {"this_property": ["r²SCAN single point with independent-particle optics (10 atoms, 300 k-points, 82 empty bands, k·p interpolation between the k-points): 27 min on 4 vCPUs (AMD EPYC)."]}}